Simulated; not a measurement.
{"formula": "Tm8CoIn3", "space_group": "P6_3mc", "property": "orbital make-up of the electronic states", "method": {"name": "r²SCAN, with Löwdin's projections of the states", "program": "our DFT code", "known_error": "In our tests on 61 crystals, our DFT code and VASP agreed within 0.05 eV on a centre and 1 point on a share nine times in ten, but another choice of orbitals often changes a share by 10 to 60% of itself, and typically moves a centre by 0.1 eV, or by 0.3 for an early metal's d and 0.7 for a metal's p."}, "notes": ["Our DFT code projects the states on free atoms' orbitals, made orthogonal by Löwdin's method, and our own script averages over energy, so counts and shares are approximate.", "A shell's centre is the mean energy of the middle 80% of its filled states, over all its element's atoms, and its marks are the means around their 10% and 90% points. Its count includes its share of the bonds, so a formally empty shell has one too.", "Energies are from the Fermi level, and states are counted down to −12 eV, or −17 for Tm 5d, In 5s and In 5p. A shell may have gaps between its marks, so its centre is a mean and needn't be a level. Weight in a distant band can pull a mark far out, and the centre too.", "Densities of states are of both spins, and are converged to about 5%, except beside narrow peaks and in dips. Those at the Fermi level are averaged over about 0.1 eV, so beside a steep edge they take in its tail.", "The rest of the states lies in shells that aren't named, such as most elements' outer s, or in no orbital, as between the atoms. Most metals' empty p shells aren't projected on, so their neighbours' counts and shares take in part of that weight.", "The d shell of Tm is wide enough to take in part of the neighbours' states, so its weight in the filled states and at the Fermi level can be too high.", "These states are calculated without spin–orbit coupling, which would split In 5p.", "The remaining notes are on the crystal's structure and ground state.", "Tm is calculated as trivalent, with its 4f electrons held in the core, so their moment and levels are left out. Its PAW file is pslibrary's, regenerated with an added f projector that was set by agreement with VASP."], "caution": "The crystal's structure or ground state is in some doubt; see the notes after the results.", "structure": {"cell": {"a": 10.145, "c": 6.904}, "sites": [["Tm", "2a", 0, 0, 0], ["Tm", "2b", "1/3", "2/3", 0.0973], ["Tm", "6c", 0.1786, 0.8214, 0.7801], ["Tm", "6c", 0.4646, 0.5354, 0.4885], ["Co", "2b", "1/3", "2/3", 0.7123], ["In", "6c", 0.163, 0.837, 0.2397]], "relaxed_in": "r²SCAN", "starting_structure": "a calculated one from the Materials Project"}, "values": {"filled_shells": {"Tm 5d": {"electrons_per_atom": 2.0, "centre_eV": -1.59, "lower_mark_eV": -4.3, "upper_mark_eV": -0.4}, "Co 3d": {"electrons_per_atom": 7.9, "centre_eV": -1.62, "lower_mark_eV": -2.2, "upper_mark_eV": -1.0}, "In 5s": {"electrons_per_atom": 1.1, "centre_eV": -5.94, "lower_mark_eV": -6.9, "upper_mark_eV": -3.7}, "In 5p": {"electrons_per_atom": 2.6, "centre_eV": -1.89, "lower_mark_eV": -3.8, "upper_mark_eV": -0.6}}, "states_at_the_fermi_level_per_eV_per_atom": 0.11, "mean_states_per_eV_per_atom_in_ranges_from_the_fermi_level": {"−1.5 to 0 eV": 0.92, "−0.3 to 0 eV": 0.54, "0 to 0.3 eV": 0.24, "0 to 1.5 eV": 0.89}, "shares_at_the_fermi_level_percent": {"Tm 5d": 69, "In 5p": 12, "Co 3d": 5, "In 5s": 1, "the rest": 12}, "states_at_the_fermi_level_per_eV_per_atom_of_its_element": {"Tm 5d": 0.12, "Co 3d": 0.072, "In 5s": 0.004, "In 5p": 0.055}}, "ground_state": {"method": "r²SCAN", "program": "our DFT code", "energy_above_hull_meV_per_atom": 0, "magnetic_order_without_4f_moments": "antiferromagnetic", "kind_of_order_is_decided_in_this_method": false}, "notes_on_the_results": {"notes": ["Within 1.5 eV of the Fermi level the density of states, per eV and atom and averaged over about 0.1 eV, is highest (1.50) at −1.30 eV. It stays above half of that from −2.23 to −0.83 eV, which reaches beyond those 1.5 eV. Within 1.5 eV of the Fermi level it is lowest (0.10) at +0.05 eV.", "The remaining notes are on the crystal's structure and ground state.", "The magnetic order is undecided, since the lowest states are too close to rank with confidence. DFT often gives a metal weak moments, outside its 4f shells, that the real one lacks, so this one's may not be real."]}, "run_times": {"this_property": ["Our DFT code, r²SCAN single point with density of states, 2 runs (48 atoms, 48 k-points, 320-point k-mesh for the density of states, spin-polarised): 16 to 20 min each on 16 vCPUs (AMD EPYC)."]}}